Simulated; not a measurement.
{"formula": "LaNiCuGa2", "space_group": "P4/nmm", "property": "optical response and colour of a metal", "method": {"name": "r²SCAN", "program": "dft", "known_error": "In our tests on 21 metals, its reflectance near 633 nm missed the measured one by 4 percentage points in the median, but by 19 to 28 in copper, TiN and AuAl₂, and in an earlier test by 38 in VN."}, "notes": ["The spectrum is that of independent particles, without local fields or spin–orbit coupling. The free electrons' damping isn't calculated, but taken as 0.1 eV. The transitions between bands are smeared by 0.1 eV, and their lifetimes, which would smooth peaks and dips, are left out.", "A reflectance is a flat surface's at normal incidence, and the colour is that of its mirror reflection in daylight. They and ε are means over polarisations. The film is free-standing and has that mean ε, and the sunlight is AM1.5G. The sphere is far smaller than the wavelength, and a value for a range is a mean over photon energy.", "r²SCAN puts the filled d bands of Cu too high, so any transitions from them begin too low, in a true metal by some tenths of an eV. r²SCAN misplaces the f levels of La, so the transitions from or to them are unreliable.", "The lowest plasmon is taken as the first energy at which ε₁ rises through zero with an ε₂ under 2, or under 5 if that zero is sharp. The strongest peak of energy loss can lie far higher. Over 8 eV ε₁ often grazes zero, so the plasmon can be many eV wide, and another zero could have counted. Its energy hasn't been tested against measurement."], "structure": {"origin_choice": 2, "cell": {"a": 4.241, "c": 9.939}, "sites": [["La", "2c", 0.25, 0.25, 0.2422], ["Ni", "2a", 0.75, 0.25, 0], ["Cu", "2c", 0.25, 0.25, 0.6335], ["Ga", "2b", 0.75, 0.25, 0.5], ["Ga", "2c", 0.25, 0.25, 0.8867]], "relaxed_in": "r²SCAN", "starting_structure": "a calculated one from the Open Quantum Materials Database"}, "values": {"unscreened_plasma_energy_of_free_electrons_eV": 4.41, "least_unscreened_plasma_energy_over_polarisations_eV": 3.37, "polarisation_of_plasmon_and_onset": "across c", "lowest_plasmon_eV": 13.35, "interband_onset_eV": null, "reflectance_percent": {"450 nm": 50, "550 nm": 56, "633 nm": 57, "650 nm": 58}, "permittivity_at_633_nm": {"ε1": -6.3, "ε2": 16}, "interband_ε2": {"0.5 eV": 93, "0.75 eV": 46, "1 eV": 27, "1.25 eV": 24, "1.5 eV": 18, "2 eV": 15, "3 eV": 8.5, "5 eV": 7.5}, "plasmonic_quality_−ε1/ε2_at_633_nm": 0.4, "colour_CIELAB": {"L*": 79, "a*": 0, "b*": 6, "C*": 6}, "sunlight_absorbed_by_an_opaque_piece_percent": 37, "daylight_through_a_10_nm_film_percent": 32, "width_of_hyperbolic_range_eV": 0.0, "absorption_of_a_small_sphere_in_water_um2_per_um3": {"400 to 700 nm": 23, "700 to 1350 nm": 5.9}, "mean_interband_ε2_from_800_to_2500_nm": 37}, "ground_state": {"method": "r²SCAN", "program": "dft", "energy_above_hull_meV_per_atom": 25, "magnetic_order": "none"}, "notes_on_the_results": {"notes": ["The free electrons' plasma energy is 4.41 eV (4.8 across c and 3.4 along c). The plasmon is given for light polarised across c, where the crystal conducts best. That polarisation's ε₁ first rises through zero at 3.30 eV, but with an ε₂ of 6.6 that is too damped to count as a plasmon. The lowest zero that is sharp, or has little loss, is the plasmon at 13.35 eV.", "Up to 8 eV, the mean ε₂ of the transitions between bands has a local peak of 9.8 at 3.9 eV. For light polarised across c, the ε₂ of the transitions between bands is already over 1 at 0.3 eV, the lowest energy that is looked at, so no onset is given. A clear window, in which it stays under 1 just above the plasmon, is looked for only where the plasmon lies under 5 eV.", "At 633 nm, by axis, ε is −8.4 + 19i across c and −2.3 + 9.3i along c. Depending on the polarisation, it reflects 63% across c and 47% along c, a contrast of 16 points.", "Between 0.5 and 5 eV, a small sphere of it in water absorbs with its most prominent peak at 3.16 eV, where its cross-section for each volume is 40 μm² per μm³ and ε is −1.6 + 6.6i for the polarisation that absorbs most. By 5 eV that cross-section has risen further, to 68. The sphere's plasmon needs ε₁ near −3.5 and a small ε₂.", "From 2.15 eV to 3.30 eV, ε₁ is negative for one polarisation and positive for another, and that is the widest of several such stretches. But to count as hyperbolic it has to be larger in size than ε₂ in both, and no such range is 0.05 eV wide. Within that stretch it comes nearest at 2.44 eV, where ε is −6.6 + 10i across c and 2.8 + 11i along c."]}, "run_times": {"this_property": ["r²SCAN single point with independent-particle optics (10 atoms, 300 k-points, 75-point k-mesh for the optics, 165 bands, k·p interpolation between the k-points): 87 s on 4 vCPUs (AMD EPYC)."]}}